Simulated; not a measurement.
{"formula": "Sr2CuGe2O7", "space_group": "P-42_1m", "property": "orbital make-up of the electronic states", "method": {"name": "r²SCAN, with Löwdin's projections of the states", "program": "our DFT code", "known_error": "In our tests on 61 crystals, our DFT code and VASP agreed within 0.05 eV on a centre and 1 point on a share nine times in ten, but another choice of orbitals often changes a share by 10 to 60% of itself, and typically moves a centre by 0.1 eV, or by 0.3 for an early metal's d and 0.7 for a metal's p."}, "notes": ["Our DFT code projects the states on free atoms' orbitals, made orthogonal by Löwdin's method, and our own script averages over energy, so counts and shares are approximate.", "A shell's centre is the mean energy of the middle 80% of its filled states, over all its element's atoms, and its marks are the means around their 10% and 90% points. Its count includes its share of the bonds, so a formally empty shell has one too.", "What a shell has below the lowest energy that is counted, as in the 2s bands of N, O and F, is left out, so its count can be short.", "Energies are from the valence-band top, and states are counted down to −12 eV, or −17 for Ge 4s. A shell may have gaps between its marks, so its centre is a mean and needn't be a level. Weight in a distant band can pull a mark far out, and the centre too.", "The shares of the highest filled and the lowest empty state are means over any states that are degenerate with them. Those within 0.3 eV can differ, since a flatter band nearby can outweigh that state.", "The rest of the states lies in shells that aren't named, such as most elements' outer s, or in no orbital, as between the atoms. Most metals' empty p shells aren't projected on, so their neighbours' counts and shares take in part of that weight.", "The empty d shell of Sr is projected on for the shares, and not for the counts.", "The d shell of Sr is wide enough to take in part of the neighbours' states, so its weight in the filled states can be too high.", "The remaining notes are on the crystal's structure and ground state.", "r²SCAN can choose the wrong magnetic order, or give one to a crystal that really has none."], "caution": "The crystal's structure or ground state is in some doubt; see the notes after the results.", "structure": {"cell": {"a": 8.296, "c": 5.208}, "sites": [["Sr", "4e", 0.1652, 0.6652, 0.4906], ["Cu", "2a", 0, 0, 0], ["Ge", "4e", 0.3595, 0.8595, 0.033], ["O", "2c", 0, 0.5, 0.8281], ["O", "4e", 0.3656, 0.8656, 0.7025], ["O", "8f", 0.0853, 0.1809, 0.8131]], "relaxed_in": "r²SCAN", "starting_structure": "a calculated one from the Materials Project"}, "values": {"filled_shells": {"Cu 3d": {"electrons_per_atom": 9.2, "centre_eV": -1.84, "lower_mark_eV": -4.5, "upper_mark_eV": -0.2}, "Ge 4s": {"electrons_per_atom": 0.5, "centre_eV": -7.77, "lower_mark_eV": -8.8, "upper_mark_eV": -5.8}, "Ge 4p": {"electrons_per_atom": 1.0, "centre_eV": -4.84, "lower_mark_eV": -6.1, "upper_mark_eV": -2.8}, "O 2p": {"electrons_per_atom": 5.1, "centre_eV": -3.24, "lower_mark_eV": -5.9, "upper_mark_eV": -1.4}}, "shares_within_0.3_eV_of_the_valence_band_top_percent": {"Cu 3d": 61, "O 2p": 34, "Ge 4p": 1, "the rest": 3}, "shares_within_0.3_eV_of_the_conduction_band_bottom_percent": {"Cu 3d": 66, "O 2p": 29, "Sr 4d": 1, "Ge 4p": 1, "the rest": 3}, "shares_of_the_highest_filled_state_percent": {"Cu 3d": 59, "O 2p": 38, "the rest": 3}, "shares_of_the_lowest_empty_state_percent": {"Cu 3d": 67, "O 2p": 28, "Sr 4d": 1, "Ge 4p": 1, "the rest": 4}}, "ground_state": {"method": "r²SCAN", "program": "our DFT code", "energy_above_hull_meV_per_atom": 49, "magnetic_order": "antiferromagnetic"}, "notes_on_the_results": {"notes": ["The remaining notes are on the crystal's structure and ground state.", "Without a U, the gap in r²SCAN of a compound with moments on an open d shell can be several times too narrow."]}, "run_times": {"this_property": ["Our DFT code, r²SCAN single point with density of states, 2 runs (24 atoms, 45 k-points, 539-point k-mesh for the density of states, spin-polarised): 89 s to 1.8 min each on 16 vCPUs (AMD EPYC).", "Of these, the runs added for the analysis of the shells (methods run: r²SCAN) used 29 vCPU-minutes.", "Of these, the runs added for the analysis of the band edges (methods run: r²SCAN) used 24 vCPU-minutes.", "A calculation may also rest on runs that weren't added for it."]}}